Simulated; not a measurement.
{"formula": "CsSr2PaO5", "space_group": "Immm", "property": "spin–orbit splittings at the band edges", "method": {"name": "r²SCAN with spin–orbit coupling", "program": "dft", "known_error": "In our tests on 11 semiconductors with no atom heavier than tellurium, r²SCAN's split-off energies were typically 5% under the measured ones (in Carrier and Wei, arXiv:cond-mat/0403409), while its gaps are usually too narrow, and its spin splittings have had only one test against measurement (Sakano et al., arXiv:1205.3005)."}, "notes": ["The bands, and so the gap, were made self-consistent with spin–orbit coupling, with no atom moved.", "The crystal has an inversion, which with time reversal keeps every level twofold, so no band's spins are split.", "Coordinates of k are in the reciprocal axes of the conventional cell.", "The remaining notes are on the crystal's structure and ground state.", "Few compounds of Pa have been made, so a missing competing phase is likelier than usual.", "Where empty 5f levels set the gap, that in r²SCAN can be far narrower than a hybrid functional's, and we haven't tested it against measurement.", "With spin–orbit coupling a gap in r²SCAN is usually too narrow, so it needn't be nearer the real one than the gap without."], "caution": "Some of these results are doubtful; see the notes after them.", "structure": {"cell": {"a": 4.431, "b": 6.491, "c": 11.777}, "sites": [["Cs", "2a", 0, 0, 0], ["Sr", "4j", 0.5, 0, 0.2748], ["Pa", "2c", 0.5, 0.5, 0], ["O", "2d", 0.5, 0, 0.5], ["O", "8l", 0, 0.2177, 0.3606]], "relaxed_in": "r²SCAN", "starting_structure": "a calculated one from the Alexandria database"}, "values": {"r²SCAN_gap_without_the_coupling_eV": 3.78, "r²SCAN_gap_with_the_coupling_eV": 3.45, "valence_top_at": "zone-boundary point k = (0, 0, 1)", "conduction_bottom_at": "zone-boundary point k = (0.5, 0, 0.5)", "valence_spin_splitting_meV": 0, "valence_spin_splitting_coefficient_α_eV_Å": 0, "conduction_spin_splitting_meV": 0, "conduction_spin_splitting_coefficient_α_eV_Å": 0}, "ground_state": {"method": "r²SCAN", "program": "dft", "energy_above_hull_meV_per_atom": 10, "magnetic_order": "none"}, "notes_on_the_results": {"notes": ["Without the coupling, the valence edge at Γ has three levels within 251 meV. With it, the second pair of levels there lies 89 meV lower than the first, and the third 535 meV lower. The closest fit to one threefold level has a split-off energy of 445 meV. That doesn't count as a value, since without the coupling another level lies only 73 meV beyond them, and may be among those pairs.", "Without the coupling, the conduction edge isn't a threefold level that lies clear of the other bands, so it gets no split-off energy."]}, "run_times": {"this_property": ["r²SCAN+SOC single point with band energies (9 atoms, 72 k-points, with a search for the band edges over many further k-points): 10 s on 16 vCPUs (AMD EPYC)."]}}